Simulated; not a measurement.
{"molecule": "MgCl(OMe)", "what": "The cross section and rate for the ionisation of chloro(methoxo)magnesium by electrons, with its polarisability, in the gas", "formula": "CH3ClMgO", "ligands": {"OMe": "methoxo"}, "about": "Each species is calculated as one molecule in vacuum, in its lowest form found. Molecules are chosen to fill series, and some have never been made.", "series": ["The ions of MCl(OMe), in the gas", "The ions of Mg(OMe)X, in the gas", "The ions of MgClX, in the gas", "The ions of MgCl₂₋ₙ(OMe)ₙ, in the gas"], "method": {"structure": "The lowest form found of the neutral, a singlet, from starts that the learned potential OrbMol-v2 proposed. It was relaxed in ωB97X-D3(BJ), in PySCF.", "cross_section": "The binary-encounter-Bethe (BEB) model of Kim and Rudd (Phys. Rev. A 50, 3954), a formula with no fitted constant, on the binding and kinetic energies of Hartree–Fock orbitals from PySCF 2.15.1. Those are in def2-TZVP. The level with the largest share (99%) of the orbital that ωB97X-D3(BJ)'s ion lacks is moved to ωB97M-V's vertical ionisation energy, as is any that lies above that, and the others keep Hartree–Fock's energies, which are often too deep. The rates depend strongly on those levels, so they're rougher than the peak. It's the total over all the ions that a collision gives, but leaves out excitation followed by autoionisation. Orbitals of like energies are listed together. Atoms beyond Ne have that basis uncontracted, and SBKJC core potentials, after Huo and Kim (Chem. Phys. Lett. 319, 576). Ionisation from those cores is left out.", "on_G₀W₀'s_levels": "The same sum, on ωB97X-D3(BJ)'s orbitals in that basis, with their binding energies from PySCF's G₀W₀ (density-fitted, by analytic continuation), and with no level moved. Each estimates a band of the photoelectron spectrum, without spin–orbit coupling, though beyond about 20 eV a real band often breaks up into satellites. Levels that DFT puts deeper than 40 eV only keep DFT's energies, and are marked so. A level's make-up is Löwdin's, in the free atoms' orbitals.", "dipole_and_polarisability": "ωB97M-V without its VV10 term, in PySCF, with all electrons in x2c-TZVPPall and diffuse functions. The polarisability is the electronic part alone, from the dipole in small static fields."}, "checks_against_measurements": ["On 13 measured peak cross sections of main-group molecules (etchants, CO2 and halides of Si, Ga, Ge and Sn), BEB on Hartree–Fock's levels is off by a mean of 1.54 Å² (20.6%), and it misses the limits that were set beforehand (20% in values, 50% in their differences, and 85% of those with the right sign). Its mean signed error is -9.8%, and its largest is 3.71 Å². Its differences between related molecules are 38% off, and 10 of the 11 that are clearly not zero have the right sign. On those 13, BEB on G₀W₀'s levels is off by 22.7%, and misses the limits too. On 7 more (alcohols, oxides of nitrogen and C2H2), which are too few to judge, the two are off by 12.5% and 20.6%, or 16.1% and 19.5% with a rough value for SiMe4.", "The rates, and the cross sections away from the peak, aren't checked.", "On 240 measured photoelectron bands up to 20 eV, of 50 small closed-shell molecules with no metal (matched in order), G₀W₀ is off by a mean of 0.24 eV (1.6%) and at most 1.0 eV, which passes the limit of 3% that was set beforehand. On 58 measured first bands of closed shells, many with heavy atoms, G₀W₀ is off by a mean of 0.15 eV (1.3%) and at most 0.5 eV, which passes the limit of 3% that was set beforehand. Radicals' aren't checked.", "On 16 measured polarisabilities (of hydrides, halides, three metallocenes and OsO4), ωB97M-V is off by a mean of 0.31 Å³ (3.6%), which passes the limit of 6% that was set beforehand, as do its trends. It had no case like this one, so this counts as unchecked."], "vertical_ionisation_energy_eV": {"ωB97M-V": 9.96, "PBE0-D3(BJ)": 9.74, "r²SCAN-D4": 9.5, "B2GP-PLYP-D3(BJ)": 10.06, "CCSD(T)": 10.13}, "Hartree–Fock_orbitals_[binding_eV,kinetic_eV,electrons]": [[11.3, 50.3, 4, "moved to the ionisation energy"], [12.0, 21.7, 4], [13.1, 21.7, 2], [16.2, 33.0, 4], [16.3, 49.1, 2], [24.2, 42.3, 2], [28.3, 14.3, 2], [34.9, 69.8, 2], [306.3, 436.0, 2], [557.9, 794.4, 2]], "BEB_cross_section_Å²": {"10 eV": 0.00701, "12 eV": 0.413, "15 eV": 1.78, "20 eV": 4.2, "30 eV": 7.43, "50 eV": 9.98, "70 eV": 10.5, "100 eV": 10.1, "200 eV": 7.93, "500 eV": 4.61, "1000 eV": 2.78}, "its_peak": {"eV": 71, "Å²": 10.5}, "BEB_rate_coefficient_for_Maxwellian_electrons_m³_per_s": {"kT = 2 eV": {"value": 2.8e-16, "with_the_methods'_highest_and_lowest_ionisation_energies": [2.6e-16, 3.4e-16]}, "kT = 3 eV": {"value": 2.3e-15, "with_the_methods'_highest_and_lowest_ionisation_energies": [2.2e-15, 2.6e-15]}, "kT = 5 eV": {"value": 1.5e-14, "with_the_methods'_highest_and_lowest_ionisation_energies": [1.5e-14, 1.6e-14]}, "kT = 10 eV": {"value": 7.6e-14, "with_the_methods'_highest_and_lowest_ionisation_energies": [7.4e-14, 7.9e-14]}}, "on_G₀W₀'s_levels": {"G₀W₀_levels_[binding_eV,kinetic_eV,electrons,make-up]": [[10.2, 52.7, 4, "75% O 2p"], [11.6, 21.8, 4, "99% Cl 3p"], [12.7, 22.1, 2, "91% Cl 3p"], [15.1, 31.8, 4, "50% C 2p, 25% H 1s"], [15.3, 50.1, 2, "60% O 2p, 20% C 2p"], [21.8, 44.3, 2, "35% C 2s, 31% H 1s"], [24.1, 14.4, 2, "95% Cl 3s"], [29.8, 69.8, 2, "67% O 2s"], [280.2, 435.6, 2, "99% C 1s", "DFT's"], [521.6, 793.8, 2, "100% O 1s", "DFT's"]], "BEB_cross_section_Å²": {"12 eV": 0.407, "15 eV": 1.84, "20 eV": 4.5, "30 eV": 7.96, "50 eV": 10.6, "70 eV": 11.1, "100 eV": 10.7, "200 eV": 8.34, "500 eV": 4.84, "1000 eV": 2.92}, "its_peak": {"eV": 70, "Å²": 11.1}, "BEB_rate_coefficient_for_Maxwellian_electrons_m³_per_s": {"kT = 2 eV": 2.8e-16, "kT = 3 eV": 2.4e-15, "kT = 5 eV": 1.6e-14, "kT = 10 eV": 8.1e-14}, "agreement": "Its first level, at 10.25 eV, is 3% above ωB97M-V's vertical ionisation energy. Its peak is 6% above that on Hartree–Fock's levels, and its rate at kT = 3 eV is 4% above theirs."}, "in_ωB97M-V": {"dipole_moment_D": 1.69, "mean_polarisability_Å³": 7.79}, "atoms_in_ωB97X-D3(BJ)_Å": "Mg 0.000 0.000 0.000; Cl 1.048 -1.512 -1.162; C -1.517 2.172 1.687; O -0.846 1.216 0.936; H -1.889 1.749 2.630; H -0.859 3.015 1.937; H -2.380 2.574 1.140", "run_times": ["ωB97X-D3(BJ) relaxations of a neutral species, with its vibrations, and its single points in four functionals and with spin–orbit coupling, and its ions at that structure, its Hartree–Fock orbitals and its dipole in small fields, in PySCF (7 atoms): 242 s on 4 vCPUs (AMD EPYC).", "ωB97X-D3(BJ) single points of a neutral and its cation, with the neutral's Hartree–Fock orbitals and G0W0 levels, in PySCF (7 atoms): 36 s on 4 vCPUs (Intel Xeon)."]}